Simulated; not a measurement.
{"title": "First ligand exchange, on β-Si₃N₄(0001) with 6.0 NH₂ and 6.0 NH per nm²: ZnMe₂ binds at N–H and loses Me as CH₄", "sort": "first ligand exchange", "process": "Steps of this sort occur in a precursor's half-cycle of atomic layer deposition. These molecules and this surface are one of many combinations that were calculated for comparison, and need not be a working process.", "equation": "N–H* + ZnMe₂ → N–ZnMe* + CH₄", "notation": "A star marks what is bound to the surface. Me is methyl.", "surface": "β-Si₃N₄(0001) with 6.0 NH₂ and 6.0 NH per nm²", "molecules": ["ZnMe₂, dimethylzinc", "CH₄, methane"], "series": [{"series": "on several surfaces: ZnMe₂ binds at X–H and loses Me as CH₄", "what_changes": "the surface", "here": "β-Si₃N₄(0001) with 6.0 NH₂ and 6.0 NH per nm²"}, {"series": "on β-Si₃N₄(0001) with 6.0 NH₂ and 6.0 NH per nm²: ZnL₂ binds at N–H and loses L as HL", "what_changes": "the ligand L", "here": "Me"}], "method": {"slab": "The slab was cut from the bulk crystal, with five atomic planes. Its lowest layers are held at the bulk's places, and their cut bonds are capped with H. Its top was annealed with the learned potential PET-MAD-S 1.6, and r²SCAN+rVV10 then chose among several forms. The cell has r²SCAN+rVV10's own lattice constants. The crystal's own narrow channels run straight through the slab, to its held back. For this record DFT relaxed all but the 60 held atoms of the slab's 159 (Si₄₅N₆₉H₄₅), in a periodic cell of 13.16 by 13.16 Å at 120° (1.50 nm²) that is 25 Å high. Any DFT that went into making the slab beforehand, as for its lattice constants, was done in our DFT code, another plane-wave PAW code.", "dft": "Plane-wave PAW DFT in VASP 6.6.1, with a cutoff of 500 eV, the Γ point alone, Gaussian smearing of 0.01 eV and a dipole correction. Each gas is one molecule in a box, at the same cutoff. The PAW datasets are VASP's C_GW_new, H_GW, N_GW_new, Si and Zn_GW, whose projectors are applied in real space on slabs. Structures were converged on r²SCAN+rVV10's own forces, to 0.03 eV/Å unless a doubt says otherwise, by our optimiser, in which a learned potential only chooses the next point. Each energy is then a single point from a fresh start, with its total moment held at a whole number. Where a closed shell on a slab had orbitals that polarise easily, or a narrow gap, a start with opposed moments was tried too, and a triplet if that won, if the gap was narrow or, in r²SCAN+rVV10, if one atom had filled and empty levels close together. A molecule with a small gap was tried at other total moments. Other methods began from r²SCAN+rVV10's moments, and on a slab kept an open shell's total. The lowest state is given, and that search can miss a lower one. The values in HSE06-D3(BJ), rev-vdW-DF2 and RPBE are such single points on r²SCAN+rVV10's structures, and not those methods' own minima or saddles. RPBE has no dispersion term, so can put a state that dispersion binds, as it does a large adsorbed molecule, far too high. Short launches in RPBE start each run, seed its spins, and print the charges of r²SCAN+rVV10's orbitals, which they then hold still. Their energies and forces, of which VASP can warn, aren't used.", "search": "Paths were searched with the potential PET-MAD (PET-MAD-S 1.6, learned from r²SCAN without spin), with D3(BJ) added. From 18 choices of reacting atoms it relaxed 207 poses with the bonds half made, tried to climb from 32 of them to saddles, and drove the bonds from 20 other starts, and found 50 paths, repeats included. The choices were of these sorts: at an NH₂ bonded to one Si, with that group's own hydrogen; at an NH bonded to two Si, with that group's own hydrogen; at an NH₂ bonded to one Si, with the proton of a neighbour, an NH bonded to two Si; at an NH bonded to two Si, with the proton of a neighbour, an NH₂ bonded to one Si; at an NH bonded to two Si, with that group's own hydrogen, from a start that also touches an NH₂ bonded to one Si; at an NH₂ bonded to one Si, with that group's own hydrogen, from a start that also touches an NH bonded to two Si; at an NH₂ bonded to one Si, with that group's own hydrogen, from a start that also touches an NH₂ bonded to one Si. A second learned potential made 158 further searches for saddles and relaxed 200 poses of the adsorbed gas. The path that is given began as the second potential's proposal. 10 of the lowest paths were then tried in DFT. The record gives one that runs downhill from the gas if there is one, and otherwise the lowest, preferring those without side reactions. Each saddle has a negative curvature in DFT, and was followed down on both sides. A lower path, or another reaction altogether, may exist. Any barrier between the gas and the path's start wasn't searched for in DFT.", "clusters": "A value “on a cluster” is the slab's in HSE06-D3(BJ), plus the named method's less HSE06-D3(BJ)'s on C2H18N4Si3Zn, which is cut from each structure around the reacting atoms, with H on its 7 cut bonds. A gas is its own cluster. Those runs are PySCF's, all-electron and scalar-relativistic (X2C), with density fitting and no counterpoise correction. The functionals are in x2c-TZVPPall with added diffuse functions, and the VV10 and rVV10 terms are evaluated on densities that were converged without them. CCSD(T) is on restricted Hartree–Fock orbitals in x2c-TZVPPall, with a frozen core, and without the empty natural orbitals that MP2 and HSE06 hardly fill. MP2 adds those orbitals and the step to x2c-QZVPPall with diffuse functions, without extrapolating. Whatever the cluster leaves out, such as most of a molecule's binding by dispersion, stays the hybrid's. As a test of the cut, the change from r²SCAN+rVV10 to HSE06-D3(BJ) in the barrier differs by 0.00 eV between cluster and slab, or 0% of that value. In six other cases, ωB97M-V's values on a cluster lay a mean 0.07 eV (6%) from its values on the whole slab in our DFT code, mostly binding more, and 0.19 eV (25%) for one adsorption.", "zero_point_terms": "They are harmonic, from the vibrations of 17 atoms at and around the reacting bonds, with all the others held. Each is for r²SCAN+rVV10's own states, and needn't suit a method whose value is between others. DFT's are from central differences of 0.03 Å, which soften the turning of an X–H, so that a free H₂'s or HF's reads up to about 200i cm⁻¹. "}, "known_errors": ["This sort of step missed our check against measurements. Against 4 measured apparent activation energies, of silanes with silica's OH and of water with Al–CH₃, with zero-point terms added, r²SCAN+rVV10 was off by 0.27 eV on average (31% of their mean size), and too low in 2. On the same structures the error was 0.26 eV (30%) in HSE06-D3(BJ), 0.28 eV (33%) in rev-vdW-DF2, 0.48 eV (56%) in RPBE. Of 5 differences over 0.3 eV between those cases, r²SCAN+rVV10 had the right sign in 3, and was off by 0.45 eV (55%) on average. One reference was measured in supercritical CO₂, and one is our slope through two measured rates. No barrier of a metal precursor, or on a nitride, was checked. As a rough test of energies, one molecule's ligand exchanges in r²SCAN+rVV10 released this share of a whole cycle's measured heat, which includes the film's condensation: 72% for Al₂O₃. These checks, and any counts of repeated searches, are from calculations in our DFT code, another code. On our DFT code's structures for 81 cases, VASP's barriers and energies differed from that code's by a mean 0.016 eV in r²SCAN+rVV10 (1.4% of their mean size), by 0.009 eV or less in HSE06-D3(BJ) and RPBE (under 1%), and by 0.031 eV in rev-vdW-DF2 (3%). In the 38 quickest of 64 cases that were repeated whole, r²SCAN+rVV10's values differed by a median 0.013 eV (1%). But three of those searches ended with another path or site, and had values up to fourfold, or 1.5 eV, apart.", "In 97 random steps of this kind, searched with one potential, a second search with twice the tries found a path more than 0.1 eV lower, or one with no barrier, in 16, where barriers averaged 0.9 eV. Three slower ones hadn't ended, and neither search can find a mechanism that wasn't among its routes.", "In our DFT code, a finer k-mesh moved barriers and reaction energies by under 0.01 eV on average (under 1%), and by 0.17 eV at most.", "Energies are electronic ones, extrapolated to no smearing, with no zero-point, thermal or entropy terms and no spin–orbit coupling. They hold for this slab and coverage, and the slab's size wasn't varied for this case."], "reacting_bonds": {"site_and_mechanism": "at an NH₂ bonded to one Si, with that group's own hydrogen, from a start that also touches an NH bonded to two Si (as the search began, since a pair that it drew together doesn't meet on the path)", "bonds_to_form": ["H154–C161", "Zn160–N151"], "bonds_to_break": ["N151–H154", "Zn160–C161"], "pairs_that_the_search_drew_together": ["Zn160–N99"]}, "outcome": "One saddle was found on the path.", "values": [{"quantity": "barrier", "definition": "The energy of the saddle less that of the path's start.", "eV": {"r²SCAN+rVV10": 1.27, "CCSD(T) on a cluster": 1.39, "HSE06-D3(BJ)": 1.36, "rev-vdW-DF2": 1.31, "RPBE": 1.43, "ωB97M-V on a cluster": 1.48}, "agreement": "The slab's 3 methods with dispersion span 0.09 eV, or 7% of r²SCAN+rVV10's value.", "zero_point_term_to_add_eV": {"r²SCAN+rVV10": -0.12}}, {"quantity": "saddle's energy from the gas", "definition": "The energy of the saddle less that of the reactants apart. It's negative where the saddle lies below the gas's level.", "eV": {"r²SCAN+rVV10": 0.67, "CCSD(T) on a cluster": 0.7, "HSE06-D3(BJ)": 0.73, "rev-vdW-DF2": 0.89, "RPBE": 1.64, "ωB97M-V on a cluster": 0.87}, "agreement": "The slab's 3 methods with dispersion agree on the sign, and span 0.22 eV, or 33% of r²SCAN+rVV10's value. RPBE, without dispersion, has the same sign as r²SCAN+rVV10.", "zero_point_term_to_add_eV": {"r²SCAN+rVV10": -0.09}}, {"quantity": "reverse barrier", "definition": "The energy of the saddle less that of the path's end.", "eV": {"r²SCAN+rVV10": 1.67, "CCSD(T) on a cluster": 1.8, "HSE06-D3(BJ)": 1.71, "rev-vdW-DF2": 1.76, "RPBE": 1.91, "ωB97M-V on a cluster": 1.84}, "agreement": "The slab's 3 methods with dispersion span 0.09 eV, or 5% of r²SCAN+rVV10's value.", "zero_point_term_to_add_eV": {"r²SCAN+rVV10": -0.11}}, {"quantity": "largest rise", "definition": "Each method's own largest rise from one state to a later one, between the reactants and the products, among the states that it calculated. In r²SCAN+rVV10 it's from the path's start to the saddle.", "eV": {"r²SCAN+rVV10": 1.27, "CCSD(T) on a cluster": 1.39, "HSE06-D3(BJ)": 1.36, "rev-vdW-DF2": 1.31, "RPBE": 1.64, "ωB97M-V on a cluster": 1.48}, "agreement": "The slab's 3 methods with dispersion span 0.09 eV, or 7% of r²SCAN+rVV10's value.", "zero_point_term_to_add_eV": {"r²SCAN+rVV10": -0.12}}, {"quantity": "adsorption energy", "definition": "The energy of the path's start less that of the reactants apart. It's negative where the gas binds, before it reacts. Only places near the reacting sites were searched.", "eV": {"r²SCAN+rVV10": -0.6, "CCSD(T) on a cluster": -0.69, "HSE06-D3(BJ)": -0.64, "rev-vdW-DF2": -0.42, "RPBE": 0.21, "ωB97M-V on a cluster": -0.61}, "agreement": "The slab's 3 methods with dispersion agree on the sign, and span 0.22 eV, or 37% of r²SCAN+rVV10's value. RPBE, without dispersion, has the opposite sign to r²SCAN+rVV10.", "zero_point_term_to_add_eV": {"r²SCAN+rVV10": 0.03}}, {"quantity": "reaction energy", "definition": "The energy of the products apart less that of the reactants apart. It's negative where the step releases energy. The surface after was relaxed from this path's end, and may not be in its lowest form.", "eV": {"r²SCAN+rVV10": -0.84, "CCSD(T) on a cluster": -0.93, "HSE06-D3(BJ)": -0.82, "rev-vdW-DF2": -0.73, "RPBE": -0.35, "ωB97M-V on a cluster": -0.81}, "agreement": "The slab's 3 methods with dispersion agree on the sign, and span 0.11 eV, or 13% of r²SCAN+rVV10's value. RPBE, without dispersion, has the same sign as r²SCAN+rVV10.", "zero_point_term_to_add_eV": {"r²SCAN+rVV10": 0.0}}, {"quantity": "reaction energy to the lowest product found", "definition": "The same equation's energy, to the lowest product of a separate search over sites and conformers, which a learned potential proposed and DFT relaxed. No path to that product was calculated. This case's series take this value. Its route or site, before it relaxed: at an NH bonded to two Si, with the proton of a neighbour, an NH₂ bonded to one Si. In it N97 is bonded to Si86, Si70 and Zn160; H130 is bonded to N152; N152 is bonded to H130, H158, Si92 and Zn160; Zn160 is bonded to N97, C161 and N152. It's the lower of the two in r²SCAN+rVV10, but in RPBE the product of the plain reaction energy lies lower.", "eV": {"r²SCAN+rVV10": -1.08, "HSE06-D3(BJ)": -1.09, "rev-vdW-DF2": -0.82, "RPBE": -0.19}, "agreement": "The slab's 3 methods with dispersion agree on the sign, and span 0.27 eV, or 25% of r²SCAN+rVV10's value. RPBE, without dispersion, has the same sign as r²SCAN+rVV10."}, {"quantity": "reaction energy before anything leaves", "definition": "The energy of the path's end less that of the reactants apart.", "eV": {"r²SCAN+rVV10": -1.0, "CCSD(T) on a cluster": -1.1, "HSE06-D3(BJ)": -0.99, "rev-vdW-DF2": -0.87, "RPBE": -0.26, "ωB97M-V on a cluster": -0.97}, "agreement": "The slab's 3 methods with dispersion agree on the sign, and span 0.13 eV, or 13% of r²SCAN+rVV10's value. RPBE, without dispersion, has the same sign as r²SCAN+rVV10.", "zero_point_term_to_add_eV": {"r²SCAN+rVV10": 0.02}}, {"quantity": "desorption energy of what leaves", "definition": "The energy of the products apart less that of the path's end. It includes the surface's relaxation afterwards, and no barrier to it was searched for.", "eV": {"r²SCAN+rVV10": 0.16, "CCSD(T) on a cluster": 0.17, "HSE06-D3(BJ)": 0.17, "rev-vdW-DF2": 0.14, "RPBE": -0.09, "ωB97M-V on a cluster": 0.15}, "agreement": "The slab's 3 methods with dispersion agree on the sign, and span 0.03 eV, or 19% of r²SCAN+rVV10's value. RPBE, without dispersion, has the opposite sign to r²SCAN+rVV10.", "zero_point_term_to_add_eV": {"r²SCAN+rVV10": -0.02}}], "rate_constants": {"about": "log₁₀ of rates in s⁻¹ over one saddle at one site, by harmonic transition-state theory. Each takes its method's energies, and r²SCAN+rVV10's quantum vibrations of the atoms that the zero-point terms cover, with those under 50 cm⁻¹ raised to that. The spread is that of the methods with dispersion. It isn't the whole error, since tunnelling, other paths, anharmonic motion and the other atoms' entropy are left out. None is given where a barrier is too low for the theory, or from a molecule that the method binds by under 3kT. They haven't been checked against measurements, and aren't rates of growth or etching.", "tables": [{"of": "From the gas over the saddle. It's for a free site and an ideal gas at 1 Torr, and holds while adsorbed molecules mostly desorb again. None is given where they would mostly fill the site.", "rates": [{"celsius": 100, "log10_per_second": {"r²SCAN+rVV10": -7.2, "CCSD(T) on a cluster": -7.7, "HSE06-D3(BJ)": -8.0, "rev-vdW-DF2": -10.3, "RPBE": -20.4, "ωB97M-V on a cluster": -10.0}, "spread_in_decades": 3.1}, {"celsius": 200, "log10_per_second": {"r²SCAN+rVV10": -5.5, "CCSD(T) on a cluster": -5.9, "HSE06-D3(BJ)": -6.1, "rev-vdW-DF2": -7.9, "RPBE": -15.9, "ωB97M-V on a cluster": -7.6}, "spread_in_decades": 2.4}, {"celsius": 300, "log10_per_second": {"r²SCAN+rVV10": -4.3, "CCSD(T) on a cluster": -4.6, "HSE06-D3(BJ)": -4.8, "rev-vdW-DF2": -6.3, "RPBE": -12.9, "ωB97M-V on a cluster": -6.1}, "spread_in_decades": 2.0}, {"celsius": 400, "log10_per_second": {"r²SCAN+rVV10": -3.5, "CCSD(T) on a cluster": -3.7, "HSE06-D3(BJ)": -3.9, "rev-vdW-DF2": -5.2, "RPBE": -10.8, "ωB97M-V on a cluster": -5.0}, "spread_in_decades": 1.7}]}, {"of": "From the path's start over the saddle. The molecule can desorb instead, so this doesn't rank gases by how readily they react.", "rates": [{"celsius": 100, "log10_per_second": {"r²SCAN+rVV10": -3.4, "CCSD(T) on a cluster": -5.1, "HSE06-D3(BJ)": -4.7, "rev-vdW-DF2": -4.0, "RPBE": null, "ωB97M-V on a cluster": -6.2}, "spread_in_decades": 2.8}, {"celsius": 200, "log10_per_second": {"r²SCAN+rVV10": -0.1, "CCSD(T) on a cluster": -1.4, "HSE06-D3(BJ)": -1.1, "rev-vdW-DF2": -0.6, "RPBE": null, "ωB97M-V on a cluster": -2.3}, "spread_in_decades": 2.2}, {"celsius": 300, "log10_per_second": {"r²SCAN+rVV10": 2.0, "CCSD(T) on a cluster": 0.9, "HSE06-D3(BJ)": 1.2, "rev-vdW-DF2": 1.6, "RPBE": null, "ωB97M-V on a cluster": 0.2}, "spread_in_decades": 1.8}, {"celsius": 400, "log10_per_second": {"r²SCAN+rVV10": 3.5, "CCSD(T) on a cluster": 2.6, "HSE06-D3(BJ)": 2.8, "rev-vdW-DF2": 3.2, "RPBE": null, "ωB97M-V on a cluster": 2.0}, "spread_in_decades": 1.5}]}, {"of": "Backwards from the path's end over the saddle. The molecule can desorb instead, so this doesn't rank gases by how readily they react.", "rates": [{"celsius": 100, "log10_per_second": {"r²SCAN+rVV10": -10.7, "CCSD(T) on a cluster": -12.6, "HSE06-D3(BJ)": -11.4, "rev-vdW-DF2": -12.0, "RPBE": null, "ωB97M-V on a cluster": -13.1}, "spread_in_decades": 2.4}, {"celsius": 200, "log10_per_second": {"r²SCAN+rVV10": -6.4, "CCSD(T) on a cluster": -7.9, "HSE06-D3(BJ)": -6.9, "rev-vdW-DF2": null, "RPBE": null, "ωB97M-V on a cluster": -8.2}}]}]}, "notes": ["HSE06-D3(BJ)'s exact exchange is on VASP's coarser grid (PRECFOCK = Fast). "], "states": {"about": "All of these are r²SCAN+rVV10's, unless a key names another method. An atom's number is its place in the cell, and a bonded neighbour is any atom within about 1.3 times the sum of the covalent radii, which at a saddle can be a mere contact. Energies count from the surface before the step, with any arriving gas far away. An imaginary wavenumber is from DFT's curvature along a direction that the optimiser's model gave, so its size is roughly a lower limit. Stiff vibrations are the harmonic ones above 1300 cm⁻¹, of the atoms around the reacting bonds alone. A slab's gap and edges are those of the whole thin slab at its k-points, surface states and underside included, so they aren't the material's own. Where a molecule has no bound empty level, its LUMO is a state of its box. The dipole is the whole cell's, and is positive where its positive end is on top. Bader's charges are from VASP's smooth valence density, in basins that critic2 found, and in tests lay up to 0.23 e from those of our DFT code (about 6% of Si's, and 10% of H's). ", "in_order": [{"state": "the surface before the step", "is": "a minimum", "lengths_Å": {"N151–H154": 1.01}, "stiff_vibrations_per_cm": [1527, 3389, 3499, 3599], "bonded_neighbours_Å": {"N99": "H132 1.02, Si72 1.71, Si85 1.71", "N151": "H157 1.01, H154 1.01, Si91 1.73", "H154": "N151 1.01"}, "bader_charges_e": {"N99": -2.02, "N151": -1.67, "H154": 0.43}, "gap_eV": {"r²SCAN+rVV10": 3.7, "HSE06-D3(BJ)": 4.14}, "band_edges_from_the_vacuum_eV": {"r²SCAN+rVV10": {"highest_filled": -4.24, "lowest_empty": -0.55}, "HSE06-D3(BJ)": {"highest_filled": -4.86, "lowest_empty": -0.73}}, "dipole_e_Å": 0.75}, {"state": "the arriving gas", "is": "a molecule of ZnC₂H₆", "lengths_Å": {"Zn160–C161": 1.92}, "bonded_neighbours_Å": {"Zn160": "C165 1.92, C161 1.92", "C161": "H162 1.09, H163 1.09, H164 1.09, Zn160 1.92"}, "bader_charges_e": {"Zn160": 0.77, "C161": -0.28}, "homo_lumo_gap_eV": {"r²SCAN+rVV10": 5.9, "HSE06-D3(BJ)": 6.16}}, {"state": "the path's start", "is": "a minimum", "energy_eV": -0.6, "lengths_Å": {"H154–C161": 2.79, "Zn160–N151": 3.75, "N151–H154": 1.01, "Zn160–C161": 1.96, "Zn160–N99": 3.77}, "bonded_neighbours_Å": {"N99": "H132 1.02, Si85 1.70, Si72 1.71", "N151": "H157 1.01, H154 1.01, Si91 1.72", "H154": "N151 1.01", "Zn160": "C165 1.96, C161 1.96, N133 2.22", "C161": "H164 1.09, H162 1.10, H163 1.10, Zn160 1.96"}, "bader_charges_e": {"N99": -2.02, "N151": -1.67, "H154": 0.43, "Zn160": 0.84, "C161": -0.37, "sum over the atoms from the gas": -0.09}, "gap_eV": {"r²SCAN+rVV10": 3.94, "HSE06-D3(BJ)": 4.47}, "dipole_e_Å": 0.13, "other_bonds_since_the_reactants": "N133–Zn160 formed"}, {"state": "the saddle", "is": "a saddle", "energy_eV": 0.67, "lengths_Å": {"H154–C161": 1.44, "Zn160–N151": 2.18, "N151–H154": 1.34, "Zn160–C161": 2.25, "Zn160–N99": 3.07}, "angles_deg": {"N151–H154–C161": 170, "Zn160–C161–H154": 55, "H154–N151–Zn160": 57, "C161–Zn160–N151": 77}, "imaginary_wavenumber_per_cm": 1387, "bonded_neighbours_Å": {"N99": "H132 1.02, Si85 1.70, Si72 1.71", "N151": "H157 1.02, H154 1.34, Si91 1.72, Zn160 2.18", "H154": "N151 1.34, Zn160 1.84", "Zn160": "H154 1.84, C165 1.96, C161 2.25, N151 2.18, N133 2.23", "C161": "H164 1.09, H162 1.10, H163 1.10, Zn160 2.25"}, "bader_charges_e": {"N99": -2.0, "N151": -1.73, "H154": 0.36, "Zn160": 0.99, "C161": -0.4}, "gap_eV": {"r²SCAN+rVV10": 3.81, "HSE06-D3(BJ)": 4.34}, "dipole_e_Å": 0.26, "other_bonds_since_the_reactants": "N133–Zn160 formed"}, {"state": "the path's end", "is": "a minimum", "energy_eV": -1.0, "lengths_Å": {"H154–C161": 1.09, "Zn160–N151": 1.82, "N151–H154": 3.89, "Zn160–C161": 3.98, "Zn160–N99": 3.69}, "bonded_neighbours_Å": {"N99": "H132 1.02, Si85 1.71, Si72 1.71", "N151": "H157 1.01, Si91 1.71, Zn160 1.82", "H154": "C161 1.09", "Zn160": "N151 1.82, C165 1.91", "C161": "H162 1.09, H164 1.09, H163 1.09, H154 1.09"}, "bader_charges_e": {"N99": -2.02, "N151": -1.75, "H154": -0.01, "Zn160": 0.89, "C161": 0.02}, "gap_eV": {"r²SCAN+rVV10": 3.63, "HSE06-D3(BJ)": 4.1}, "dipole_e_Å": 0.63}, {"state": "the surface after the step", "is": "a minimum", "lengths_Å": {"Zn160–N151": 1.82, "Zn160–N99": 3.72}, "stiff_vibrations_per_cm": [1447, 1450, 3009, 3086, 3094, 3396, 3551], "bonded_neighbours_Å": {"N99": "H132 1.02, Si72 1.71, Si85 1.71", "N151": "H157 1.01, Si91 1.71, Zn160 1.82", "Zn160": "N151 1.82, C165 1.91"}, "bader_charges_e": {"N99": -2.02, "N151": -1.75, "Zn160": 0.89}, "gap_eV": {"r²SCAN+rVV10": 3.66, "HSE06-D3(BJ)": 4.13}, "band_edges_from_the_vacuum_eV": {"r²SCAN+rVV10": {"highest_filled": -4.38, "lowest_empty": -0.72}, "HSE06-D3(BJ)": {"highest_filled": -4.98, "lowest_empty": -0.85}}, "dipole_e_Å": 0.64}, {"state": "the leaving gas", "is": "a molecule of CH₄", "lengths_Å": {"H154–C161": 1.09}, "bonded_neighbours_Å": {"H154": "C161 1.09", "C161": "H163 1.09, H154 1.09, H162 1.09, H164 1.09"}, "bader_charges_e": {"H154": -0.01, "C161": 0.06}, "homo_lumo_gap_eV": {"r²SCAN+rVV10": 9.67, "HSE06-D3(BJ)": 10.15}}]}, "structures": {"about": "Positions in Å of the reacting groups and the atoms that hold them, with the vacuum along +z. The slab is periodic in its plane, so two bonded atoms may be printed a cell apart. The minima and saddles are r²SCAN+rVV10's.", "the path's start": "Si72 -1.16 2.40 11.56; Si85 1.54 2.23 13.00; Si91 1.14 5.16 13.02; N99 -0.15 2.40 12.94; H132 -0.50 3.08 13.63; N133 1.92 1.36 14.49; N151 0.15 5.06 14.43; H154 0.63 4.79 15.27; H157 -0.53 5.79 14.59; Zn160 1.16 2.07 16.46; C161 2.40 3.49 17.00; H162 2.23 4.45 16.51; H163 3.44 3.19 16.78; H164 2.35 3.68 18.08; C165 -0.25 0.81 16.99; H166 -0.43 0.00 16.28; H167 0.04 0.35 17.95; H168 -1.20 1.32 17.17", "the saddle": "Si72 -1.18 2.41 11.54; Si85 1.53 2.27 12.97; Si91 1.14 5.16 13.05; N99 -0.16 2.41 12.91; H132 -0.52 3.09 13.58; N133 1.77 1.66 14.62; N151 0.33 4.92 14.55; H154 1.19 4.89 15.57; H157 -0.46 5.52 14.76; Zn160 0.60 3.15 15.79; C161 1.98 4.65 16.76; H162 2.54 5.58 16.57; H163 2.74 3.88 16.96; H164 1.42 4.81 17.68; C165 -0.70 2.30 16.99; H166 -0.72 1.21 16.90; H167 -0.44 2.53 18.03; H168 -1.71 2.67 16.82", "the path's end": "Si72 -1.16 2.41 11.55; Si85 1.54 2.20 13.02; Si91 1.13 5.18 13.03; N99 -0.16 2.42 12.93; H132 -0.50 3.10 13.61; N133 2.09 1.36 14.42; N151 0.21 5.11 14.47; H154 2.71 7.03 16.76; H157 -0.49 5.82 14.63; Zn160 1.20 4.33 15.79; C161 3.77 7.11 17.01; H162 4.34 7.25 16.10; H163 4.08 6.19 17.52; H164 3.91 7.96 17.68; C165 2.11 3.50 17.25; H166 1.60 2.59 17.57; H167 3.14 3.22 16.99; H168 2.16 4.17 18.11"}, "run_times": ["search for the step's paths with the learned potential PET-MAD and D3(BJ) (168 atoms): 3,797 s on 16 vCPUs (Intel Xeon).", "first guesses at the step's saddles with the learned potential PET-MAD and D3(BJ) (168 atoms): 702 s on 16 vCPUs (AMD EPYC).", "searches for saddles and their ends with a learned potential, and not DFT, 3 runs (168 atoms): 23 to 301 s each on one shared H100.", "relaxations with a learned potential, and not DFT, 2 runs (163 to 168 atoms): 44 to 46 s each on one shared H100.", "checks of the proposed structures with the learned potential PET-MAD and D3(BJ), 2 runs (168 atoms): 54 to 226 s each on 8 vCPUs (AMD EPYC, Intel Xeon).", "search for the lowest product with the learned potential PET-MAD and D3(BJ) (168 atoms): 793 s on 16 vCPUs (AMD EPYC).", "single points of a molecule or a capped cluster in HSE06-D3(BJ), ωB97M-V, r²SCAN+rVV10, in a triple-zeta basis, in PySCF, 4 runs (5 to 23 atoms): 13 to 277 s each on 8 vCPUs (Intel Xeon).", "CCSD(T) of a molecule or a capped cluster in a triple-zeta basis, with MP2 in a quadruple-zeta one, in PySCF, 2 runs (19 to 23 atoms): 223 to 1,923 s each on 16 vCPUs (Intel Xeon).", "CCSD(T) of a molecule or a capped cluster in a triple-zeta basis, with MP2 in a quadruple-zeta one, in PySCF, 2 runs (5 to 9 atoms): 9 to 52 s each on 8 vCPUs (Intel Xeon).", "single points of a molecule or a capped cluster in HSE06-D3(BJ), ωB97M-V, r²SCAN+rVV10, in a triple-zeta basis, in PySCF, 3 runs (28 atoms): 206 to 238 s each on 16 vCPUs (AMD EPYC, Intel Xeon).", "CCSD(T) of a molecule or a capped cluster in a triple-zeta basis, with MP2 in a quadruple-zeta one, in PySCF, in which at least one calculation stopped for want of memory, 3 runs (28 atoms): 71 to 115 s each on 16 vCPUs (AMD EPYC, Intel Xeon).", "CCSD(T) of a molecule or a capped cluster in a triple-zeta basis, with MP2 in a quadruple-zeta one, in PySCF, 3 runs (28 atoms): 1,971 to 2,164 s each on 32 vCPUs (AMD EPYC, Intel Xeon)."]}